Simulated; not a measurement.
{"formula": "CuInSiTe4", "space_group": "I-4", "property": "dielectric response", "method": {"name": "r²SCAN perturbation theory for the field, and r²SCAN+rVV10 finite displacements for the vibrations, at 0 K", "program": "dft", "known_error": "In our tests against measurements, in r²SCAN, electronic permittivities over 5, in transition metals' compounds, were typically 16% too high (12 crystals), and static ones under 20 in those compounds were 13% off (10, mostly measured at room temperature)."}, "notes": ["In our tests on crystals that have gaps under 1.5 eV and no Pb or Bi, the electronic permittivity was up to 40% off.", "Our six compounds of Cu had electronic permittivities 15 to 38% too high.", "The indices and the reflectance, at normal incidence, hold well below the gap and above the vibrations, and the polarisability is by Clausius and Mossotti's relation. A single permittivity is a mean over directions, and the single index and the reflectance follow from the mean electronic permittivity. The principal indices are listed lowest first, and the birefringence is their spread.", "Tensors have x along a and y in the plane of a and b, and a Born tensor is that of the atom at its site's listed position, with a row for each direction of the field.", "The listed frequencies are harmonic, at Γ and transverse, with each degenerate set given once. Stability away from Γ wasn't calculated.", "The static permittivity is for a cell that keeps its shape, so it leaves out any part from a piezoelectric strain.", "The values leave out spin–orbit coupling.", "The remaining notes are on the crystal's structure and ground state.", "r²SCAN+rVV10 puts Cu's and Ag's filled d levels too high, so such a compound's gap is typically 0.6 to 1.1 eV too narrow, and can close.", "With spin–orbit coupling a gap in r²SCAN+rVV10 is usually too narrow, so it needn't be nearer the real one than the gap without."], "caution": "Some of these results are doubtful; see the notes after them.", "values": {"static_permittivity": 11.8, "electronic_permittivity": 9.78, "ionic_permittivity": 2.04, "refractive_index": 3.13, "principal_refractive_indices": [3.125, 3.128, 3.128], "birefringence": 0.002, "reflectance_below_the_gap": 0.266, "electronic_polarisability_Å3_per_formula_unit": 38.4, "static_permittivity_tensor": [[11.7, 0, 0], [0, 11.7, 0], [0, 0, 12.0]], "electronic_permittivity_tensor": [[9.78, 0, 0], [0, 9.78, 0], [0, 0, 9.77]], "born_charges_e": [{"site": "Cu", "mean": 0.68, "tensor": [[0.7, 0.12, 0], [-0.12, 0.7, 0], [0, 0, 0.63]]}, {"site": "In", "mean": 2.78, "tensor": [[2.8, 0.64, 0], [-0.64, 2.8, 0], [0, 0, 2.76]]}, {"site": "Si", "mean": 2.37, "tensor": [[2.29, -0.42, 0], [0.42, 2.29, 0], [0, 0, 2.55]]}, {"site": "Te", "mean": -1.46, "tensor": [[-1.75, -0.14, 0.52], [0.03, -1.14, 0.01], [0.63, -0.27, -1.48]]}], "infrared_active_frequencies_cm-1": [54, 70, 77, 107, 153, 161, 171, 181, 308, 352], "permittivity_that_each_adds": [0.37, 0.22, 0.06, 0.0, 0.0, 0.28, 0.57, 0.06, 0.2, 0.27], "other_optical_frequencies_cm-1": [104, 130, 149], "highest_polar_longitudinal_frequency_cm-1": 360}, "structure": {"cell": {"a": 6.192, "c": 11.266}, "sites": [["Cu", "2a", 0, 0, 0], ["In", "2b", 0, 0, 0.5], ["Si", "2c", 0, 0.5, 0.25], ["Te", "8g", 0.2335, 0.2324, 0.1383]], "relaxed_in": "r²SCAN+rVV10", "starting_structure": "a calculated one, made by putting other elements into a structure from the Materials Project or the Crystallography Open Database and relaxing it with the learned potential PET-OMat"}, "ground_state": {"method": "r²SCAN+rVV10", "program": "dft", "energy_above_hull_meV_per_atom": 18, "magnetic_order": "none"}, "notes_on_the_results": {"notes": ["The least direct gap is only 1.39 eV in r²SCAN+rVV10, whose gaps are usually too narrow, so the electronic permittivity and the figures that grow with it may be too large. In our tests r²SCAN's ε∞ was 7% above measurement in GaAs, but 29% in Cu₂O, whose band edge has d states.", "Of the 2.04 that the ions add to the mean permittivity, 0.57 comes from the vibration at 171 cm⁻¹ (kinetic energy 50% Te and 41% In), 0.37 from that at 54 cm⁻¹ (73% Te, 16% In and 11% Cu) and 0.28 from that at 161 cm⁻¹ (49% Cu, 26% In and 24% Te). The polar vibrations' mean frequency, weighted by what each adds and taken over inverse squares, is 97 cm⁻¹.", "The lowest optical vibration's kinetic energy is 73% Te, 16% In and 11% Cu, and the highest one's 89% Si and 11% Te."]}, "run_times": {"this_property": ["r²SCAN+rVV10 finite-difference Γ-point phonons with their ground state (7 atoms, 5×5×5 k-mesh): 53 s on 16 vCPUs (AMD EPYC).", "r²SCAN DFPT permittivity and Born charges with their ground state (7 atoms, 5×5×5 k-mesh, further k-points of its own for the field's response): 79 s on 4 vCPUs (Intel Xeon 6975P-C).", "Together these used 19 vCPU-minutes."]}}